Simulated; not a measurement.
{"material": "amorphous Hf₅₀Ti₂₆Si₂₄ oxide", "family": "amorphous high-κ oxides", "design": {"base": "Hf", "second": "Si", "second_percent": 24, "third": "Ti", "third_percent": 26, "fourth": null, "fourth_percent": 0, "nitrogen": 0}, "nominal_atomic_percent": {"Hf": 16.67, "O": 66.67, "Si": 8.0, "Ti": 8.67}, "method": "One cell of this glass, which learned potentials quenched from the melt and DFT then relaxed. One cell's values scatter about the glass's. Springs kept the hot anions from pairing. So fast a quench leaves more disorder than a real glass has, and the composition may really crystallise or unmix. VASP then calculated the cells in r²SCAN+rVV10 at one k-point, without spin. A cell counts as relaxed if no force is over 0.15 eV/Å. A learned potential proposes how the ions follow a strain or a field, and directions in which it slides are pinned. That can leave one cell's modulus a fifth too high. The moduli are Voigt's averages, an upper bound. Neighbours are counted within 1.32 times the cation's usual distance to its three nearest anions, and their means are over the cations. The mean bond length averages each kind of bond's median. The formation energy is from the elements' crystals and molecules, whose runs had their own cutoff and k-meshes, with no correction. The electrons' responses are plain r²SCAN's. The spectrum is of independent electrons on a finer mesh, with the empty bands raised by HSE06's shift. Tauc's line is fitted where α is 30,000 to 200,000 per cm, and no gap is given where it ends well below the cells' lowest transitions. The index is at 633 nm, from ε∞ in a finite field, with that spectrum's dispersion.", "check_against_measurements": {"summary": "Against measurements on dense films and bulk glasses of oxides and oxynitrides, this method's mean error, and its root-mean-square error in a change, were: density 1% low and 5% (45 cases); Young's modulus 18% low and 21% (29 cases); index 1% high and 3% (34 cases); dielectric constant κ 3% low and 37% (76 cases); Tauc gap 13% low and 23% (31 cases, and 1 with no value). Over amorphous materials of all sorts, they were 1% high and 2% for 50 bond lengths, and 1% high and 13% for 53 coordination numbers. No formation energy or thermal conductivity was compared.", "properties": {"density": {"bar": "met", "least_change_taken_as_resolved": "12%"}, "Young's modulus": {"bar": "missed, with an error in a change of 21% (23% among films), against a bar of 11% and 64% for predicting no change", "least_change_taken_as_resolved": "26%"}, "refractive index": {"bar": "missed, with an error in a change of 4.1% among films, against a bar of 3.5% and 19% for predicting no change", "least_change_taken_as_resolved": "7%"}, "dielectric constant κ": {"bar": "missed, with an error in a change of 37% (45% among films), against a bar of 15% and 90% for predicting no change", "least_change_taken_as_resolved": "57%"}, "Tauc gap": {"bar": "missed, with an error in a change of 23%, against a bar of 9% and 39% for predicting no change", "least_change_taken_as_resolved": "26%"}, "mean bond length": {"bar": "missed, with an error in a change of 2.7% among films, against a bar of 2% and 22% for predicting no change", "least_change_taken_as_resolved": "4%"}, "mean coordination number": {"bar": "missed, with an error in a change of 13% (15% among films), against a bar of 10% and 69% for predicting no change", "least_change_taken_as_resolved": "17%"}}}, "atoms_in_the_cell": {"Hf": 17, "O": 68, "Si": 8, "Ti": 9}, "density_g_per_cm3": 6.138, "youngs_modulus_gpa": 128.462, "mean_coordination": 5.529, "mean_bond_length_angstrom": 1.977, "formation_energy_ev_per_atom": -3.409, "bulk_modulus_gpa": 100.831, "shear_modulus_gpa": 49.882, "failures": [], "structure_from_the_learned_potential": {"cubic_cell_side_angstrom": 10.897, "positions_angstrom": {"Hf": [[4.558, 7.804, 2.394], [1.988, 8.82, 10.575], [3.453, 10.85, 2.24], [10.388, 8.283, 7.286], [0.692, 5.629, 6.03], [6.859, 0.137, 0.208], [2.812, 8.774, 5.543], [3.468, 6.259, 7.858], [1.043, 6.864, 2.632], [0.77, 5.822, 9.869], [3.706, 0.821, 9.961], [3.987, 5.774, 4.62], [8.594, 7.02, 4.164], [8.657, 0.178, 3.22], [9.412, 3.174, 0.631], [6.137, 9.563, 4.76], [1.222, 2.752, 7.255]], "O": [[10.38, 10.085, 2.731], [10.133, 0.212, 4.996], [8.648, 10.204, 9.927], [4.895, 0.067, 0.627], [6.237, 10.551, 9.215], [1.098, 7.164, 0.592], [4.429, 0.858, 7.984], [0.431, 3.813, 8.916], [5.057, 9.702, 2.97], [9.223, 10.065, 7.176], [6.99, 3.873, 5.957], [7.569, 10.257, 1.813], [2.273, 0.237, 0.423], [8.296, 1.503, 6.538], [4.122, 1.645, 2.969], [3.021, 6.524, 2.941], [7.951, 8.986, 4.198], [9.92, 6.957, 2.527], [0.105, 8.765, 9.222], [0.646, 5.376, 3.993], [1.01, 9.318, 6.277], [10.104, 7.103, 5.614], [4.361, 2.503, 10.718], [3.467, 9.702, 9.374], [6.165, 3.221, 3.602], [2.655, 10.225, 4.121], [8.181, 4.418, 1.522], [5.626, 4.363, 1.138], [5.417, 5.958, 3.277], [2.317, 7.15, 9.308], [7.198, 6.591, 5.551], [10.576, 3.501, 2.337], [0.177, 6.404, 7.896], [3.658, 3.869, 4.356], [8.791, 2.262, 4.015], [5.425, 7.646, 0.64], [9.16, 7.918, 0.142], [2.223, 2.081, 9.121], [8.771, 3.6, 9.651], [2.015, 4.44, 10.679], [4.698, 5.879, 9.32], [4.586, 7.96, 4.634], [10.174, 5.247, 0.233], [6.928, 0.498, 4.388], [2.239, 4.7, 7.231], [1.37, 0.733, 2.764], [8.608, 7.964, 8.249], [9.447, 1.237, 1.493], [8.714, 4.948, 4.06], [10.814, 1.286, 7.363], [2.459, 6.702, 5.763], [7.522, 5.904, 10.338], [6.5, 9.65, 6.773], [7.494, 6.63, 2.35], [0.415, 2.221, 0.144], [0.064, 3.699, 5.833], [5.046, 1.93, 5.499], [1.12, 8.369, 3.889], [6.224, 3.744, 9.478], [6.058, 8.221, 8.765], [6.988, 2.119, 0.456], [2.56, 1.664, 6.246], [7.428, 5.403, 7.899], [2.996, 8.825, 1.473], [5.019, 5.592, 6.487], [0.153, 9.872, 0.354], [3.849, 8.207, 7.293], [4.228, 10.343, 6.052]], "Si": [[5.775, 3.185, 0.028], [7.586, 4.598, 9.289], [4.013, 1.049, 6.426], [4.672, 2.676, 4.031], [9.855, 9.18, 10.349], [1.37, 3.104, 10.062], [9.645, 0.605, 6.53], [6.683, 5.374, 6.464]], "Ti": [[0.331, 0.599, 1.31], [10.101, 3.84, 3.962], [6.687, 4.78, 2.546], [5.952, 6.913, 10.014], [7.349, 2.269, 5.17], [7.673, 9.45, 8.265], [0.714, 10.216, 4.077], [8.861, 6.37, 1.065], [4.873, 9.648, 8.005]]}}, "structure_relaxed_by_dft": {"cubic_cell_side_angstrom": 10.893, "positions_angstrom": {"Hf": [[4.554, 7.796, 2.378], [1.983, 8.817, 10.56], [3.455, 10.833, 2.228], [10.368, 8.28, 7.286], [0.684, 5.637, 6.029], [6.853, 0.133, 0.205], [2.805, 8.765, 5.534], [3.467, 6.254, 7.859], [1.046, 6.855, 2.623], [0.766, 5.828, 9.864], [3.697, 0.816, 9.953], [3.982, 5.779, 4.618], [8.593, 7.031, 4.157], [8.654, 0.173, 3.216], [9.401, 3.163, 0.639], [6.122, 9.558, 4.756], [1.221, 2.762, 7.268]], "O": [[10.379, 10.079, 2.733], [10.129, 0.215, 5.0], [8.638, 10.194, 9.93], [4.891, 0.066, 0.622], [6.229, 10.544, 9.206], [1.091, 7.168, 0.589], [4.421, 0.848, 7.978], [0.428, 3.818, 8.929], [5.053, 9.689, 2.958], [9.216, 10.062, 7.181], [6.982, 3.878, 5.932], [7.564, 10.249, 1.807], [2.265, 0.232, 0.419], [8.288, 1.502, 6.537], [4.116, 1.629, 2.972], [3.016, 6.522, 2.941], [7.944, 8.987, 4.195], [9.92, 6.964, 2.529], [0.104, 8.748, 9.224], [0.643, 5.379, 3.993], [1.011, 9.301, 6.285], [10.092, 7.112, 5.612], [4.362, 2.494, 10.717], [3.473, 9.691, 9.372], [6.163, 3.209, 3.583], [2.653, 10.224, 4.117], [8.183, 4.419, 1.528], [5.631, 4.372, 1.138], [5.409, 5.958, 3.268], [2.315, 7.151, 9.303], [7.196, 6.585, 5.533], [10.569, 3.501, 2.34], [0.172, 6.409, 7.892], [3.663, 3.872, 4.356], [8.777, 2.261, 4.008], [5.454, 7.641, 0.637], [9.155, 7.909, 0.148], [2.227, 2.088, 9.127], [8.782, 3.6, 9.647], [2.026, 4.461, 10.681], [4.7, 5.883, 9.327], [4.578, 7.956, 4.623], [10.182, 5.24, 0.251], [6.919, 0.494, 4.379], [2.229, 4.702, 7.241], [1.37, 0.732, 2.76], [8.594, 7.966, 8.264], [9.448, 1.232, 1.495], [8.723, 4.948, 4.045], [10.81, 1.288, 7.377], [2.461, 6.691, 5.763], [7.531, 5.894, 10.338], [6.491, 9.642, 6.764], [7.497, 6.622, 2.361], [0.423, 2.233, 0.159], [0.06, 3.71, 5.853], [5.047, 1.927, 5.494], [1.141, 8.362, 3.885], [6.227, 3.74, 9.475], [6.045, 8.227, 8.755], [6.991, 2.118, 0.46], [2.555, 1.674, 6.25], [7.424, 5.407, 7.892], [2.998, 8.815, 1.461], [5.015, 5.593, 6.49], [0.148, 9.866, 0.355], [3.845, 8.197, 7.285], [4.219, 10.338, 6.038]], "Si": [[5.773, 3.186, 0.033], [7.591, 4.592, 9.28], [4.008, 1.05, 6.42], [4.67, 2.672, 4.022], [9.845, 9.17, 10.349], [1.38, 3.117, 10.072], [9.643, 0.609, 6.535], [6.675, 5.373, 6.457]], "Ti": [[0.344, 0.598, 1.298], [10.107, 3.84, 3.967], [6.685, 4.783, 2.554], [5.968, 6.911, 9.999], [7.345, 2.26, 5.166], [7.654, 9.457, 8.26], [0.722, 10.209, 4.072], [8.863, 6.355, 1.067], [4.861, 9.633, 7.992]]}}, "run_times": ["melt and quench on the learned potential PET-MAD-S 1.6 (with VASP's single points, to correct its pressure), 6 runs (99 to 102 atoms): 3,668 to 4,319 s each on 4 vCPUs (Intel Xeon).", "r²SCAN+rVV10 relaxation in VASP, 6 runs (99 to 102 atoms): 437 to 1,146 s each on 16 vCPUs (AMD EPYC, Intel Xeon).", "r²SCAN response to a field in VASP, 4 runs (99 to 102 atoms): 1,560 to 2,310 s each on 16 vCPUs (AMD EPYC).", "r²SCAN+rVV10 force constants in VASP, 4 runs (99 to 102 atoms): 487 to 1,506 s each on 16 vCPUs (AMD EPYC, Intel Xeon).", "r²SCAN+rVV10 elastic constants in VASP, 5 runs (99 to 102 atoms): 1,072 to 4,589 s each on 16 vCPUs (AMD EPYC, Intel Xeon).", "HSE06 levels in VASP, 4 runs (99 to 102 atoms): 273 to 326 s each on 16 vCPUs (AMD EPYC, Intel Xeon).", "r²SCAN optical spectrum in VASP, 4 runs (99 to 102 atoms): 690 to 848 s each on 16 vCPUs (AMD EPYC, Intel Xeon).", "r²SCAN+rVV10 elastic constants in VASP, with no result: 812 s on 16 vCPUs (AMD EPYC)."]}